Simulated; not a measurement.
{"series": "Hf adatoms on TiN(111), with different endings", "what_changes": "the surface's ending", "about": "These values are gathered from the members' own records, and the series may have further members that aren't given here. A pair of members is compared in the methods that have both. The methods disagree on it if two put it in opposite orders, each by more than any stated margin, and it's otherwise too close to tell if one is within that margin. Signs are counted likewise. A percentage is null where the mean size is within the margin. Agreement between methods doesn't show that they're right.", "quantities": [{"quantity": "barrier for hopping, in the easiest direction, in eV", "methods_and_checks": ["Plane-wave PAW in the DFT code. Sites and paths were searched on a learned potential that was corrected to each member's first method, and were converged in every semilocal one, while any hybrid's values are single points. A barrier for hopping is the highest saddle on the lowest route that was found from the adatom's lowest site to a copy of it, less that site's energy. On flat faces, mostly of metals, r²SCAN+rVV10's barriers have a median error of 26% against 87 measurements, which misses our mark of 20%. Only 9 of them weren't on metals."], "members": [{"member": "TiN(111), with a full layer of NH in the places of the next N", "note": "Its own record lists a doubt, and the adatom is only metastable on the surface. Its lowest site has opened a bond of the surface's caps.", "r²SCAN+rVV10": 1.554, "rev-vdW-DF2": 1.493, "RPBE": 1.438}, {"member": "TiN(111), with a full layer of O in the places of the next N", "r²SCAN+rVV10": 1.225, "rev-vdW-DF2": 1.163, "RPBE": 1.148}, {"member": "bare TiN(111), ending in Ti", "note": "Its own record lists a doubt.", "rev-vdW-DF2": 0.148, "r²SCAN+rVV10": 0.19, "RPBE": 0.147}], "agreement": {"margin": 0.02, "all methods": {"on_each_member's_sign": {"agree": 3, "disagree": 0}, "on_each_pair's_order": {"agree": 3, "disagree": 0}}, "rev-vdW-DF2 against r²SCAN+rVV10": {"on_each_member's_sign": {"agree": 3, "disagree": 0}, "on_each_pair's_order": {"agree": 3, "disagree": 0}, "mean_difference": -0.055, "mean_absolute_difference_as_percent_of_the_mean_size": 5.6, "mean_absolute_difference_in_changes_between_members_as_percent_of_their_mean_size": 1.5}, "RPBE against r²SCAN+rVV10": {"on_each_member's_sign": {"agree": 3, "disagree": 0}, "on_each_pair's_order": {"agree": 3, "disagree": 0}, "mean_difference": -0.0787, "mean_absolute_difference_as_percent_of_the_mean_size": 7.9, "mean_absolute_difference_in_changes_between_members_as_percent_of_their_mean_size": 5.4}}}, {"quantity": "adsorption energy, in eV", "methods_and_checks": ["Plane-wave PAW in the DFT code. Sites and paths were searched on a learned potential that was corrected to each member's first method, and were converged in every semilocal one, while any hybrid's values are single points. An adsorption energy is from the clean slab and the free atom, and is negative where the atom binds. Against 26 measured adsorption energies of metal atoms, nearly all on metals, r²SCAN+rVV10's median error is 26% (0.53 eV; always guessing the measured median gives 15%), and it binds too strongly in 21. That misses our mark of 10%."], "members": [{"member": "TiN(111), with a full layer of NH in the places of the next N", "note": "Its own record lists a doubt, and the adatom is only metastable on the surface. Its lowest site has opened a bond of the surface's caps.", "r²SCAN+rVV10": -7.494, "rev-vdW-DF2": -7.423, "RPBE": -6.661}, {"member": "TiN(111), with a full layer of O in the places of the next N", "r²SCAN+rVV10": -6.502, "rev-vdW-DF2": -6.564, "RPBE": -5.748}, {"member": "bare TiN(111), ending in Ti", "note": "Its own record lists a doubt.", "rev-vdW-DF2": -5.342, "r²SCAN+rVV10": -5.529, "RPBE": -4.79}], "agreement": {"margin": 0.02, "all methods": {"on_each_member's_sign": {"agree": 3, "disagree": 0}, "on_each_pair's_order": {"agree": 3, "disagree": 0}}, "rev-vdW-DF2 against r²SCAN+rVV10": {"on_each_member's_sign": {"agree": 3, "disagree": 0}, "on_each_pair's_order": {"agree": 3, "disagree": 0}, "mean_difference": 0.0653, "mean_absolute_difference_as_percent_of_the_mean_size": 1.6, "mean_absolute_difference_in_changes_between_members_as_percent_of_their_mean_size": 12.7}, "RPBE against r²SCAN+rVV10": {"on_each_member's_sign": {"agree": 3, "disagree": 0}, "on_each_pair's_order": {"agree": 3, "disagree": 0}, "mean_difference": 0.775, "mean_absolute_difference_as_percent_of_the_mean_size": 11.9, "mean_absolute_difference_in_changes_between_members_as_percent_of_their_mean_size": 4.8}}}]}